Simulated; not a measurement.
{"film": "amorphous In–Zn oxide (In:Zn = 1:5)", "defect": "one added H", "method": "Plane-wave PAW DFT in VASP 6.6.1, with the potentials In_d, Ga_d_GW, Zn, O and H, at 450 eV, in a periodic amorphous cell of about 72 metal atoms, made self-consistent at the one k-point (¼, ¼, ¼). Each run begins with a rough one in PBEsol, which in a charged cell gives a BRMIX warning, as it starts from neutral atoms. Every run is a single point at a structure that r²SCAN relaxed in our DFT code, in a cell that a learned potential had quenched. A defect's structure is a minimum from a search about one site. It needn't be the lowest there, nor its charge the stable one. The cell has one defect for about 100 O, and a uniform background cancels any charge. Its O are matched to the perfect film's by the least movement, which also names any vacant site, and a distance from the defect is from the nearest of that site and its H. r²SCAN and LAK are meta-GGAs, and HSE06 is a screened hybrid. A shift is a core electron's binding energy, as XPS sees it, less its element's mean in the perfect cell. An initial-state shift has no hole, and is that of the depth of r²SCAN's 1s level, for the metals too. A shift with the hole comes from the cost in total energy of taking an electron from one atom's O 1s, In 3d, Ga 2p or Zn 2p shell and out of the cell, while the valence electrons relax, without spin, and the atoms and the other core electrons are held. That cost less the 1s level's depth is set against its mean over eight O, or two atoms of that metal, drawn at random from the perfect cell, and the difference is added to the initial-state shift. A defect's cell is aligned with the perfect one on the levels of the half of the atoms that lie furthest from the defect. The atoms described are any hydroxyl's O, the nearest metal to any H on metal and, where electrons are trapped, the nearby metal or pair of metals whose spheres gain most s electrons in r²SCAN. Beside an H, those must also match the metals that hold the electrons in our DFT code. If that leaves no O or no metal, the most changed one is added, which is that within 4 Å whose 1s level the defect moves most, up or down. In, Ga and Zn count as bonded to O within 2.65, 2.35 and 2.5 Å, and to H within 2.45, 2.2 and 2.25, and H to O within 1.3.", "film's_making": "The film is modelled by 6 cubic, periodic and stoichiometric cells of 150 atoms, with no surface and no hydrogen of their own. A learned potential cooled each from a melt, at 30 K/ps from 1,900 to 700 K, at no pressure. Most compositions were cooled more slowly, but those like this one then tend to crystallise. 2 more of this film's cells were dropped for beginning to crystallise. r²SCAN relaxed the cells to zero pressure, though a cube keeps a shear stress of about 1 GPa, and aged them: it put a vacancy (neutral, and +2) or a proton at each O, or a hydride beside each metal atom, relaxed, undid that and relaxed again, and kept any form that was over 0.04 eV lower with no O–O or metal–metal bond. A wider search can still find lower ones. A sputtered or ALD film isn't made so, and its structure may differ.", "known_errors": "An initial-state shift can have the wrong sign beside a defect: in our first 450 or so defects, r²SCAN's hole added 0.4 to 1.0 eV at a hydroxyl, and took 0.3 to 1.0 eV from a metal with trapped electrons, 0.2 ± 0.1 from a hydride's metal and 0.1 ± 0.2 from an O beside a vacancy. Beside a charged defect that was alone, with no free carriers, the shifts would be roughly 0.2 eV higher for each positive charge and lower for each negative one, which can be 100% of them, and that isn't added. The few drawn atoms leave the zero of the shifts with a hole unsure by about 0.04 eV, or 8% of a shift of 0.5 eV. In five defects' cells, a cutoff of 600 eV or four k-points moved r²SCAN's shifts by at most 0.01 eV, or 2% of their mean size. Between gases, such shifts were within about 5% of those of PySCF with all electrons, though each metal had only two or three gases. No larger cell was tried, and no second code has repeated a film.", "lab_check": "Against hydroxyls' measured O 1s shifts in eight crystalline hydroxides and oxyhydroxides, r²SCAN's were 14% (0.16 eV) off on average, mostly too small, which passes our bar of 25%. LAK's and HSE06's were 12% off. In amorphous InGaZnO₄, ZnGa₂O₄ and ZnAl₂O₄, seven separations of O 1s from a metal's line, less the same in that metal's own oxide, were 92% (0.23 eV) off in r²SCAN, which misses that bar, though the sources themselves scatter by 0.1 to 0.3 eV. The shifts of metal–metal bonds in GaSe and InSe had the right sign and were 33% too small, but are too few for a test. No shift at a vacancy or a hydride was checked.", "series": "XPS shifts: added H atoms in amorphous In–Zn oxide (In:Zn = 1:5)", "cell": {"name": "cell 2, site 101", "atoms_with_no_defect": "In12 Zn60 O78", "side_Å": 12.24, "film's_density_g/cm³": 5.92}, "charge": "+1", "hydrogen_is": "a hydroxyl", "atoms_within_4_Å_of_the_defect_or_described_below,_by_their_numbers_in_this_cell,_xyz_in_Å": "H 150: 0.00 0.00 0.00; O 140: -0.73 0.64 0.03; O 123: 1.63 -1.41 -0.63; Zn 52: 2.28 0.48 -0.62; Zn 41: -2.14 -0.27 -1.12; O 141: 1.89 0.26 1.57; Zn 26: -0.17 2.54 -0.37; Zn 58: 0.42 1.44 2.23; Zn 51: -2.21 0.18 1.59; Zn 40: 1.57 -1.68 1.48; O 101: -2.60 -1.58 0.29; O 122: -1.20 -0.79 -2.71; O 129: 1.73 2.41 -0.77; In 6: 0.53 -2.00 -2.34; O 87: 0.11 -2.89 1.82; O 144: -1.60 1.82 2.43; O 83: 0.42 3.23 1.41; O 75: -1.65 -0.81 3.21; O 110: -3.24 1.21 -1.77; O 97: 2.81 0.82 -2.58; O 120: -0.75 -3.53 -1.57", "atoms": [{"line": "O 1s of atom 140", "is": "a hydroxyl's O", "neighbours_(and_how_many_O_each_metal_has)": "Zn at 2.02 Å (4 O), Zn at 2.04 Å (4 O), Zn at 2.20 Å (5 O); H at 0.972 Å", "from_the_defect_Å": 0.97, "in_the_perfect_film": "Zn at 1.93 Å (4 O), Zn at 1.94 Å (4 O), Zn at 2.01 Å (5 O), Zn at 2.18 Å (5 O)", "moved_from_there_Å": 0.27, "initial-state_shift_in_r²SCAN_eV": 1.07, "of_which_the_change_from_the_perfect_film_eV": 1.57, "shift_with_the_hole_eV": {"r²SCAN": 1.87, "LAK": 2.01, "HSE06": 1.91}}, {"line": "Zn 2p of atom 41", "is": "the most changed metal within 4 Å", "neighbours": "O at 1.92, 1.95, 1.98 and 2.04 Å; nearest metal Zn at 2.75 Å", "from_the_defect_Å": 2.43, "in_the_perfect_film": "O at 1.93, 1.94, 2.03 and 2.04 Å; nearest metal Zn at 2.67 Å", "moved_from_there_Å": 0.3, "initial-state_shift_in_r²SCAN_eV": 0.17, "of_which_the_change_from_the_perfect_film_eV": 0.38, "shift_with_the_hole_eV": {"r²SCAN": 0.2, "LAK": 0.17, "HSE06": 0.22}}], "other_atoms_within_4_Å": {"columns": "the atom (and its neighbours), its distance from the defect in Å, its initial-state shift in r²SCAN, and the change in that from the perfect film, in eV", "rows": ["O 123 (InZn3) 2.25 0.12 0.23", "Zn 52 (5 O) 2.42 -0.41 0.19", "O 141 (InZn3) 2.47 -0.07 0.17", "Zn 26 (4 O) 2.57 0.07 0.35", "Zn 58 (4 O, was 5 O) 2.69 -0.01 0.34", "Zn 51 (5 O) 2.73 -0.21 0.29", "Zn 40 (4 O) 2.74 0.00 0.18", "O 101 (In3Zn2) 3.06 -0.04 0.25", "O 122 (InZn3) 3.06 0.19 0.05", "O 129 (InZn3) 3.07 -0.30 0.15", "In 6 (5 O) 3.13 0.21 0.07", "O 87 (InZn3) 3.42 -0.35 0.04", "O 144 (Zn4, was Zn5) 3.43 -0.52 0.25", "O 83 (InZn3) 3.55 -0.33 0.28", "O 75 (In2Zn) 3.70 -0.44 0.13", "O 110 (InZn3) 3.88 0.40 0.11", "O 97 (Zn4) 3.91 -0.42 0.14", "O 120 (In3Zn) 3.94 0.04 0.04"]}, "initial-state_shifts_in_r²SCAN_of_the_cell's_77_O_other_than_a_hydroxyl's": {"mean_change_from_the_perfect_film_of_the_12_within_4_Å_eV": 0.15, "greatest_eV": {"here": 0.79, "at_the_same_sites_in_the_perfect_film": 0.79}, "number_over_+0.8_eV": {"here": 0, "at_the_same_sites_in_the_perfect_film": 0}}, "rough_addition_to_the_shifts_beside_the_defect_if_it_were_alone,_with_no_background_or_free_carriers,_as_a_point_charge_in_the_film's_calculated_static_permittivity_eV": 0.23, "mean_seconds_for_one_hole_on_16_vCPUs,_with_the_last_two_starting_from_r²SCAN's_orbitals": {"the start in PBEsol": 161, "r²SCAN": 272, "LAK": 330, "HSE06": 1812}, "run_times": ["r²SCAN ground state, with core levels and field gradients, in VASP, 2 runs (150 to 151 atoms): 444 to 463 s each on 16 vCPUs (AMD EPYC, Intel Xeon).", "single points with a core hole in r²SCAN, then LAK, then HSE06, in VASP, 2 runs (151 atoms): 2,280 to 2,875 s each on 16 vCPUs (AMD EPYC, Intel Xeon).", "LAK ground state, with core levels and field gradients, in VASP (151 atoms): 608 s on 16 vCPUs (AMD EPYC).", "HSE06 ground state, with core levels and field gradients, in VASP (151 atoms): 2,008 s on 16 vCPUs (AMD EPYC)."]}